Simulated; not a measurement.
{"formula": "Nb2Rh3Zn", "space_group": "P4/mmm", "property": "Bader charges", "method": {"name": "r²SCAN, with Bader's analysis of the density", "program": "our DFT code", "known_error": "In our tests on over 100 crystals, our DFT code's and VASP's mean charges of an element differed by 0.01 e in the median, and by about 0.3 e at most, in perchlorates, where our DFT code's match a calculation with all the electrons."}, "notes": ["Sites are numbered by element in the order of the structure's list, and are given only where an element's atoms differ by 0.05 e or more.", "A Bader charge is not an oxidation state: in a salt it's usually smaller, and in an alloy it also counts how the atoms share the space.", "Our own script averages the atoms' charges, and gives any maximum of the density on a bond between two like atoms of a non-metal or metalloid to those atoms.", "Electrons between the atoms, as in an electride, count as an atom's unless the density has a maximum there."], "values": {"mean_charges_e": {"Nb": 1.13, "Rh": -0.88, "Zn": 0.39}, "charges_of_unlike_sites_e": {"Rh1": -1.05, "Rh2": -0.8}, "mean_basin_volumes_Å3": {"Nb": 13.3, "Rh": 17.3, "Zn": 10.8}}, "structure": {"cell": {"a": 2.903, "c": 10.613}, "sites": [["Nb", "2g", 0, 0, 0.1789], ["Rh", "1c", 0.5, 0.5, 0], ["Rh", "2h", 0.5, 0.5, 0.3481], ["Zn", "1b", 0, 0, 0.5]], "relaxed_in": "r²SCAN", "starting_structure": "a calculated one from the Alexandria database"}, "ground_state": {"method": "r²SCAN", "program": "our DFT code", "energy_above_hull_meV_per_atom": 69, "magnetic_order": "none"}, "run_times": {"this_property": ["Our DFT code, r²SCAN single point with Bader charges (6 atoms, 972 k-points): 19 s on 4 vCPUs (Intel Xeon)."]}}